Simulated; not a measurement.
{"formula": "Ti2Ta3Nb2", "space_group": "C2/m", "property": "electric field gradients and quadrupole couplings", "method": {"name": "r²SCAN", "program": "dft", "known_error": "In our tests on 74 crystals, 83 quadrupole couplings of various elements lay typically 10% from the measured ones, and within 25% four times in five, though small ones can be far off."}, "notes": ["The gradients are for atoms at rest. Vzz is the tensor's principal value of largest size. A coupling is the size of eQVzz/h, for the isotope's tabulated quadrupole moment Q (Stone, IAEA, INDC(NDS)-0833, 2021). A site's number counts its element's sites in the structure's order.", "Spin–orbit coupling is left out, which can move the gradients at and beside Ta. In our tests it moved some heavy elements' by next to nothing, and Bi's in Bi₂Se₃ by over half."], "caution": "Some of these results are doubtful; see the notes after them.", "structure": {"cell": {"a": 18.941, "b": 4.643, "c": 2.841, "beta": 95.39}, "sites": [["Ti", "4i", 0.1443, 0, 0.4642], ["Ta", "2a", 0, 0, 0], ["Ta", "4i", 0.2872, 0, 0.8872], ["Nb", "4i", 0.4288, 0, 0.2811]], "relaxed_in": "r²SCAN", "starting_structure": "a calculated one from the Alexandria database"}, "values": {"sites": {"Ti": {"Vzz_1e21_V_per_m2": 1.08, "asymmetry": 0.39, "isotope": "49Ti", "quadrupole_coupling_size_MHz": 6.45, "highest_NQR_line_MHz": 1.36}, "Ta1": {"Vzz_1e21_V_per_m2": 1.65, "asymmetry": 0.73, "isotope": "181Ta", "quadrupole_coupling_size_MHz": 126, "highest_NQR_line_MHz": 25.5}, "Ta2": {"Vzz_1e21_V_per_m2": 3.02, "asymmetry": 0.55, "isotope": "181Ta", "quadrupole_coupling_size_MHz": 232, "highest_NQR_line_MHz": 48.1}, "Nb": {"Vzz_1e21_V_per_m2": -1.71, "asymmetry": 0.62, "Vzz_axis": "at 19° to its shortest bond (to Ta)", "isotope": "93Nb", "quadrupole_coupling_size_MHz": 13.3, "highest_NQR_line_MHz": 2.14}}}, "ground_state": {"method": "r²SCAN", "program": "dft", "energy_above_hull_meV_per_atom": 43, "magnetic_order": "none"}, "notes_on_the_results": {"notes": ["By Löwdin's projections, Nb's d orbitals hold 4.49 electrons, and dxy + dx²−y² − (dxz + dyz)/2 − dz² is −0.01, with z along the axis of Vzz. These counts move charge from anions to cations, so they compare only between sites with like neighbours, and to about 0.03 electron. A positive imbalance makes Vzz more positive, but uneven p orbitals, which aren't counted, often outweigh it.", "At Ti, Ta1 and Ta2, a coarser mesh of k-points may change the gradient by up to a quarter, or by 0.04 × 10²¹ V/m² where it is small."]}, "run_times": {"this_property": ["r²SCAN single point with electric field gradients, 2 runs (7 atoms): 18 s (1,584 k-points) and 31 s (3,240 k-points) on 16 vCPUs (AMD EPYC).", "r²SCAN single point (7 atoms, 768 k-points): 15 s on 16 vCPUs (AMD EPYC).", "Together these used 17 vCPU-minutes."]}}